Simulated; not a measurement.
{"formula": "SrC2", "space_group": "I4/mmm", "property": "a structure, formation energy and energy above competing phases from up to four learned potentials", "method": {"name": "a look by learned potentials, starting from the crystal as relaxed in r²SCAN", "program": "UPET 0.3.1; MACE 0.3.16; ASE 3.30", "run_in": "the learned potential PET-MAD", "as_run": ["Learned potentials relaxed the crystal again, with its symmetry kept, so the structure and all values here come from their relaxations and not from DFT's. They give no moments and no gap. This is PET-MAD's structure."], "in_general": "Up to four learned potentials, and not DFT, relax the crystal, its elements and its likeliest competing phases: PET-MAD 1.6 and PET-OMATPES, which learned r²SCAN, and PET-OMat and MACE-MPA-0, which learned PBE. The first that suits it gives the values. None has dispersion or tells magnetic orders apart. For nine in ten dense, nonmagnetic crystals, volume was within 1% of r²SCAN's, and energy above competing phases within 25 meV per atom. ASE relaxes each structure, and our own scripts compare their energies. A gas is taken as a solid, with a fixed correction to r²SCAN's gas in the potentials that learned that functional."}, "notes": ["potential | learned from | space group | volume (Å³ per atom) | formation energy (eV per atom) | height above the lowest mixture (meV per atom) | height above the formula's lowest other listed structure (meV per atom)", "Fixed settings of the potentials' relaxations of a crystal and its competing phases, unless a run says otherwise: BFGS moves the atoms and the cell together, in steps of up to 0.15 Å, until the forces are under 0.003 eV/Å or ten energies in a row lie within 0.04 meV per atom. It stops after 300 steps, or fewer in a cell of over 20 atoms, and has then settled only if its energy moved by under 2 meV per atom in the last fifth of those steps."], "structure": {"cell": {"a": 4.101, "c": 6.805}, "sites": [["Sr", "2a", 0, 0, 0], ["C", "4e", 0, 0, 0.408]], "relaxed_in": "r²SCAN", "starting_structure": "a calculated one from the Materials Project"}, "values": {"volume_in_a_learned_potential_at_its_own_relaxed_structure_in_Å³_per_atom": 19.11, "formation_energy_in_a_learned_potential_at_its_own_relaxed_structures_in_eV_per_atom": -0.139, "energy_above_competing_phases_in_a_learned_potential_at_its_own_relaxed_structures_in_meV_per_atom": 22}, "notes_on_the_results": {"notes": ["Learned potentials relaxed the crystal again, with its symmetry kept, so the structure and all values here come from their relaxations and not from DFT's. They give no moments and no gap. This is PET-MAD's structure.", "Relaxed SrC₂: space group I4/mmm, 3 atoms in the primitive cell, 19.11 Å³ per atom, 3.23 g/cm³", "{\"group\": \"I4/mmm\", \"cell\": {\"a\": 4.103, \"c\": 6.811}, \"sites\": [[\"Sr\", \"2a\", 0, 0, 0], [\"C\", \"4e\", 0, 0, 0.4081]]}", "Neighbours: Sr has 10 C (2 at 2.78 and 8 at 2.97 Å). C has 1 C at 1.25 Å and 5 Sr (1 at 2.78 and 4 at 2.97 Å).", "PET-MAD | r²SCAN | I4/mmm | 19.11 | −0.139 | 22 | 7", "PET-OMATPES | r²SCAN | I4/mmm | 19.01 | −0.138 | 17 | 5", "PET-OMat | PBE | I4/mmm | 19.24 | 0.011 | 67 | 4", "MACE-MPA-0 | PBE | I4/mmm | 18.92 | 0.032 | 62 | 7", "Each potential's energies are on its own scale. It relaxed the elements too, and the listed phases that were likeliest to compete: 6 compounds of other formulas and 2 other structures of this formula. In PET-MAD the energy above these competing phases is 22 meV per atom, which is the height above the mixture.", "In PET-MAD, PET-OMATPES and PET-OMat, the lowest mixture is 74% Sr₂C₃ (from our own calculations, space group C2/m) and 26% SrC₆ (from the Materials Project, space group P6_3/mmc), by atoms. In MACE-MPA-0, it is 78% SrC₆ (from the Materials Project, space group P6_3/mmc) and 22% elemental Sr (space group Fm-3m), by atoms. In PET-MAD and PET-OMat, the formula's lowest other listed structure is SrC₂ (from the Materials Project, space group C2/c). In PET-OMATPES and MACE-MPA-0, it is SrC₂ (structure by analogy, space group C2/m).", "Relaxing the crystal took 4 steps in PET-MAD, 11 steps in PET-OMATPES (from PET-MAD's result), 14 steps in PET-OMat and 8 steps in MACE-MPA-0."]}, "run_times": {"this_calculation": ["The learned potentials MACE-MPA-0, PET-MAD, PET-OMat and PET-OMATPES, relaxation in each, 13 runs: from 16 s (1 atom) to 48 s (19 atoms) on 4 vCPUs (AMD EPYC), summing to 6.6 min."]}}